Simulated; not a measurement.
{"material": "NbCr₂ on AlN(0001)", "family": "contacts to nitride semiconductors", "design": {"semiconductor": "AlN", "face": "(0001)", "contact": "NbCr2"}, "name": "NbCr₂ on AlN(0001)", "semiconductor": "AlN", "semiconductor_face": "(0001)", "contact": "NbCr2", "contact_structure": "relaxed from COD 1524739", "contact_space_group": "Fd-3m", "spin": "none, so any magnetic order is left out", "terminating_element": null, "segregated_element": null, "method": "Periodic cells of alternating semiconductor and contact, each with two interfaces and its own orientation of the contact, which takes the strain. The learned potential PET-MAD chose each cell's endings and arrangement. Our DFT code then relaxed all but the semiconductor's middle in r²SCAN (PAW, 480 eV). A barrier joins r²SCAN's Fermi level to the bulk's HSE06 band edges through the electrostatic potential in that middle, with spin–orbit coupling in the valence edge. It is the named face's, and the interface energy is the mean of that face's and the opposite one's. The interface energy is against the bulk semiconductor and the strained contact, whose strain energy is the learned potential's, at the chemical potentials given, which are in the middle of any range that is left free, and against the pure element for any added atoms. That with no reservoir has each cell at the potentials that favour it least, of those that the two crystals allow. A relaxation has settled once its forces are under 0.12 eV/Å and the next step promises under 0.03 eV, or once they are under 0.35 eV/Å and two steps have gained under 0.03 eV.", "check_against_measurements": {"summary": "This method failed its comparison with measurements on such contacts. Against published electron barriers of 13 contacts on GaN and AlN, it was 1.16 eV off (root mean square), though studies of n-type and p-type layers differ by more than that among themselves. Within one study, the difference between two contacts was 1.00 eV off, which is worse than the 0.42 eV of predicting none. AlGaN₂, BN, most compounds and interface energies are unchecked. That comparison came before the search was made to favour stoichiometric faces, and a rerun of most of its cases was still worse than predicting none. The calculated gaps of GaN and AlN are 3.15 and 5.61 eV, against a measured 3.43 (Liu et al., MRS Proceedings) and 6.02 (Physical Review B 82, 075208, 2010). So these values are this method's, and aren't known to be a real contact's.", "properties": {}}, "notes": ["with one cell, the barrier is that of the arrangement found, and another search could give a different one", "on this polar face the barrier is rough, as the potential's slope in the semiconductor's middle is followed in a straight line to the face", "every interface is clean and at 0 K; the search lets the outer 3 to 4 Å of each crystal mix, which for a reactive metal can take up most or all of the contact, as that may be only 11 Å thick", "the search is short and can miss the lowest arrangement, and the barriers have no image lowering or band bending", "the k-mesh is shifted to leave out the zone's centre, so states at a band's very edge aren't sampled; a negative barrier means that the Fermi level lies in the band, and its size is rough", "VASP supplied the band edges' small steps from the k-mesh to the true extrema, and the spin–orbit shift", "in choosing the cells, any more or less N than a stoichiometric face has was priced at whichever end of the semiconductor's range of chemical potentials favours it least", "the search could add or remove outer atoms, so the element that meets the contact needn't be the one that usually ends this face"], "electron_barrier_eV": 2.92, "hole_barrier_eV": 2.68, "hse06_band_gap_eV": 5.61, "interface_energy_J_per_m2": 2.67, "interface_energy_with_no_reservoir_J_per_m2": 2.69, "values_are": "means over the cells", "cells_without_a_result": 0, "barrier_standard_error_eV": 0.27, "barrier_standard_error_is": "from the 0.27 eV by which such a contact's cells usually scatter", "chemical_potentials_against_the_elements_eV": {"Al": -1.63, "N": -1.63, "Nb": -0.04, "Cr": -0.02}, "cells": [{"contact_face": "(111)", "contact_strains_percent": [-2.9, -2.9], "area_angstrom2": 58.5, "formula": "Al63Cr39N63Nb24", "electron_barrier_eV": 2.92, "hole_barrier_eV": 2.68, "interface_energy_J_per_m2": 2.67, "rough_electron_barrier_at_the_opposite_face_eV": 2.06, "k_mesh": [4, 4, 1], "largest_force_eV_per_angstrom": 0.103, "relaxation_settled": true, "thickest_mixed_layer_angstrom": 0.0, "contact_atoms": 63, "contact_atoms_over_3.6_angstrom_from_the_semiconductors": 45, "structure_from_the_learned_potential": {"lattice_angstrom": [[-1.553, 8.069, 0.0], [-6.212, -5.38, 0.0], [-3.613, 0.893, 37.53]], "species": ["Cr", "Cr", "Cr", "Cr", "Cr", "Cr", "Cr", "Cr", "Cr", "Nb", "Nb", "Nb", "Cr", "Cr", "Cr", "Nb", "Nb", "Nb", "N", "N", "N", "N", "N", "N", "N", "Al", "Al", "Al", "Al", "Al", "Al", "Al", "N", "N", "N", "N", "N", "N", "N", "Al", "Al", "Al", "Al", "Al", "Al", "Al", "N", "N", "N", "N", "N", "N", "N", "Al", "Al", "Al", "Al", "Al", "Al", "Al", "N", "N", "N", "N", "N", "N", "N", "Al", "Al", "Al", "Al", "Al", "Al", "Al", "N", "N", "N", "N", "N", "N", "N", "Al", "Al", "Al", "Al", "Al", "Al", "Al", "N", "N", "N", "N", "N", "N", "N", "Al", "Al", "Al", "Al", "Al", "Al", "Al", "N", "N", "N", "N", "N", "N", "N", "Al", "Al", "Al", "Al", "Al", "Al", "Al", "N", "N", "N", "N", "N", "N", "N", "Al", "Al", "Al", "Al", "Al", "Al", "Al", "N", "N", "N", "N", "N", "N", "N", "Al", "Al", "Al", "Al", "Al", "Al", "Al", "Nb", "Nb", "Nb", "Cr", "Cr", "Cr", "Nb", "Nb", "Nb", "Cr", "Cr", "Cr", "Cr", "Cr", "Cr", "Cr", "Cr", "Cr", "Nb", "Nb", "Nb", "Cr", "Cr", "Cr", "Nb", "Nb", "Nb", "Cr", "Cr", "Cr", "Cr", "Cr", "Cr", "Cr", "Cr", "Cr", "Nb", "Nb", "Nb", "Cr", "Cr", "Cr", "Nb", "Nb", "Nb"], "cartesian_positions_angstrom": [[-2.063, 0.908, -14.453], [-4.42, 0.443, -14.446], [-2.834, -1.368, -14.45], [-5.956, -4.03, -14.403], [-5.165, 4.477, -14.4], [-5.958, 2.23, -14.397], [-2.855, 4.929, -14.364], [-6.719, 0.004, -14.361], [-1.29, 3.12, -14.363], [-3.692, 2.649, -12.877], [-5.105, -1.836, -12.882], [-2.071, 7.253, -12.88], [-1.173, 1.869, -12.175], [-4.02, 5.46, -12.166], [-5.683, 0.752, -12.165], [-3.104, -0.003, -12.138], [-1.55, 4.486, -11.984], [-6.213, 3.582, -11.969], [-4.718, 2.638, -10.403], [-4.588, -2.721, -10.404], [-0.009, 0.07, -10.4], [-3.054, 5.308, -10.305], [-1.519, 2.764, -10.305], [-6.296, -0.012, -10.303], [-3.105, -0.002, -10.09], [-1.51, -0.912, -9.724], [-3.116, 1.833, -9.722], [-4.69, -0.929, -9.724], [-6.196, -3.536, -9.669], [-4.62, 4.437, -9.668], [-6.266, 1.776, -9.665], [-1.553, 4.478, -9.467], [-1.524, -0.914, -7.825], [-3.108, 1.826, -7.823], [-4.687, -0.916, -7.824], [-6.211, -3.586, -7.805], [-4.658, 4.479, -7.805], [-6.214, 1.792, -7.802], [-1.553, 4.482, -7.675], [-3.106, -0.001, -7.244], [-4.661, -2.689, -7.17], [-1.555, 8.066, -7.169], [-4.657, 2.689, -7.168], [-3.123, 5.394, -7.135], [-1.559, 2.666, -7.134], [-6.19, 0.004, -7.134], [-4.658, -2.692, -5.291], [-6.204, 0.004, -5.269], [-3.106, -0.001, -5.33], [-4.66, 2.688, -5.29], [0.0, 0.0, -5.291], [-1.553, 2.679, -5.269], [-3.115, 5.383, -5.269], [-6.209, -3.589, -4.664], [-1.553, 4.482, -4.668], [-4.65, -0.896, -4.674], [-6.213, 1.796, -4.664], [-1.56, -0.89, -4.674], [-3.11, 1.783, -4.674], [-4.662, 4.48, -4.664], [-6.212, -3.586, -2.781], [-1.553, 4.483, -2.781], [-4.659, -0.897, -2.781], [-6.212, 1.793, -2.781], [-1.553, -0.897, -2.781], [-3.106, 1.793, -2.781], [-4.659, 4.483, -2.781], [-4.659, -2.69, -2.193], [-6.212, 0.0, -2.193], [-3.106, 0.0, -2.193], [-4.659, 2.69, -2.193], [0.0, 0.0, -2.193], [-1.553, 2.69, -2.193], [-3.106, 5.38, -2.193], [-4.659, -2.69, -0.294], [-6.212, 0.0, -0.294], [-3.106, 0.0, -0.294], [-4.659, 2.69, -0.294], [0.0, 0.0, -0.294], [-1.553, 2.69, -0.294], [-3.106, 5.38, -0.294], [-6.212, -3.586, 0.294], [-1.553, 4.483, 0.294], [-4.659, -0.897, 0.294], [-6.212, 1.793, 0.294], [-1.553, -0.897, 0.294], [-3.106, 1.793, 0.294], [-4.659, 4.483, 0.294], [-6.212, -3.586, 2.193], [-1.553, 4.483, 2.193], [-4.659, -0.897, 2.193], [-6.212, 1.793, 2.193], [-1.553, -0.897, 2.193], [-3.106, 1.793, 2.193], [-4.659, 4.483, 2.193], [-4.659, -2.69, 2.781], [-6.212, 0.0, 2.781], [-3.106, 0.0, 2.781], [-4.659, 2.69, 2.781], [0.0, 0.0, 2.781], [-1.553, 2.69, 2.781], [-3.106, 5.38, 2.781], [-4.656, -2.694, 4.696], [-6.209, 0.005, 4.697], [-3.096, -0.006, 4.686], [-4.659, 2.69, 4.68], [-0.01, -0.006, 4.686], [-1.558, 2.69, 4.697], [-3.106, 5.391, 4.686], [-6.215, -3.598, 5.253], [-1.562, 4.492, 5.253], [-4.647, -0.893, 5.253], [-6.217, 1.811, 5.258], [-1.553, -0.896, 5.297], [-3.118, 1.781, 5.258], [-4.642, 4.479, 5.258], [-6.217, -3.604, 7.163], [-1.566, 4.499, 7.165], [-4.64, -0.891, 7.165], [-3.129, 1.769, 7.168], [-4.625, 4.476, 7.168], [-6.221, 1.828, 7.168], [-1.552, -0.895, 7.257], [-6.206, 0.024, 7.655], [-1.574, 2.684, 7.655], [-4.642, -2.705, 7.655], [-4.658, 2.691, 7.758], [-3.108, 5.375, 7.81], [-7.758, 2.693, 7.81], [-3.111, 0.006, 7.811], [-1.594, 2.684, 9.532], [-6.196, 0.039, 9.533], [-4.636, -2.723, 9.533], [-4.659, 2.69, 9.683], [-3.094, 5.344, 9.807], [-6.187, -5.35, 9.808], [-3.144, 0.007, 9.809], [-1.435, 4.447, 10.117], [-4.751, -0.982, 10.122], [-6.242, -3.466, 10.124], [-6.153, 1.742, 10.337], [-3.09, 1.871, 10.337], [-4.735, 4.458, 10.339], [-1.552, -0.896, 10.489], [-3.923, 0.024, 12.472], [-5.761, -4.68, 12.478], [-2.712, 4.646, 12.474], [-4.652, 2.684, 12.567], [-6.206, -1.796, 12.708], [-1.541, -0.899, 13.104], [-2.058, 1.869, 13.359], [-3.685, -2.733, 13.364], [-6.646, 0.847, 13.361], [-3.636, 3.566, 14.859], [-4.387, 1.366, 14.86], [-5.918, 3.113, 14.861], [-5.179, -0.917, 14.875], [-1.263, 4.016, 14.873], [-5.944, -3.133, 14.879], [-0.49, 0.006, 14.995], [-2.828, 5.792, 14.996], [-2.862, -0.45, 14.996], [-2.065, 1.807, 16.417], [-3.631, -2.719, 16.42], [-6.692, 0.877, 16.415], [-5.698, -4.502, 16.964], [-2.572, 4.484, 16.962], [-4.12, -0.023, 16.963], [-4.648, 2.68, 17.458], [-6.199, -1.806, 17.476], [-1.545, -0.909, 17.519], [-4.654, -3.606, 19.008], [-1.536, 5.368, 19.016], [-3.095, 0.891, 19.014], [-0.771, 1.338, 19.02], [-3.878, 4.918, 19.021], [-5.406, 0.432, 18.999], [-6.973, 2.23, 19.013], [-2.322, 3.14, 19.003], [-3.872, -1.368, 19.027], [-4.645, 2.684, 20.556], [-6.197, -1.806, 20.562], [-1.544, -0.907, 20.576], [-2.059, 1.784, 21.042], [-3.613, -2.704, 21.07], [-6.715, 0.884, 21.017], [-5.683, -4.484, 21.608], [-2.584, 4.467, 21.606], [-4.122, -0.013, 21.607]]}, "structure_relaxed_in_r2scan": {"lattice_angstrom": [[-1.553, 8.069, 0.0], [-6.212, -5.38, 0.0], [-3.612, 0.899, 37.669]], "species": ["Cr", "Cr", "Cr", "Cr", "Cr", "Cr", "Cr", "Cr", "Cr", "Nb", "Nb", "Nb", "Cr", "Cr", "Cr", "Nb", "Nb", "Nb", "N", "N", "N", "N", "N", "N", "N", "Al", "Al", "Al", "Al", "Al", "Al", "Al", "N", "N", "N", "N", "N", "N", "N", "Al", "Al", "Al", "Al", "Al", "Al", "Al", "N", "N", "N", "N", "N", "N", "N", "Al", "Al", "Al", "Al", "Al", "Al", "Al", "N", "N", "N", "N", "N", "N", "N", "Al", "Al", "Al", "Al", "Al", "Al", "Al", "N", "N", "N", "N", "N", "N", "N", "Al", "Al", "Al", "Al", "Al", "Al", "Al", "N", "N", "N", "N", "N", "N", "N", "Al", "Al", "Al", "Al", "Al", "Al", "Al", "N", "N", "N", "N", "N", "N", "N", "Al", "Al", "Al", "Al", "Al", "Al", "Al", "N", "N", "N", "N", "N", "N", "N", "Al", "Al", "Al", "Al", "Al", "Al", "Al", "N", "N", "N", "N", "N", "N", "N", "Al", "Al", "Al", "Al", "Al", "Al", "Al", "Nb", "Nb", "Nb", "Cr", "Cr", "Cr", "Nb", "Nb", "Nb", "Cr", "Cr", "Cr", "Cr", "Cr", "Cr", "Cr", "Cr", "Cr", "Nb", "Nb", "Nb", "Cr", "Cr", "Cr", "Nb", "Nb", "Nb", "Cr", "Cr", "Cr", "Cr", "Cr", "Cr", "Cr", "Cr", "Cr", "Nb", "Nb", "Nb", "Cr", "Cr", "Cr", "Nb", "Nb", "Nb"], "cartesian_positions_angstrom": [[-2.071, 0.914, -14.476], [-4.42, 0.42, -14.472], [-2.818, -1.356, -14.472], [-5.936, -4.045, -14.429], [-5.172, 4.466, -14.434], [-5.949, 2.24, -14.44], [-2.869, 4.941, -14.385], [-6.695, 0.005, -14.371], [-1.283, 3.095, -14.371], [-3.719, 2.659, -12.937], [-5.091, -1.888, -12.908], [-2.046, 7.271, -12.932], [-1.191, 1.92, -12.25], [-3.959, 5.446, -12.262], [-5.715, 0.721, -12.26], [-3.108, 0.005, -12.084], [-1.556, 4.489, -12.006], [-6.218, 3.569, -11.965], [-4.709, 2.675, -10.325], [-4.62, -2.729, -10.333], [0.011, 0.054, -10.328], [-3.058, 5.315, -10.282], [-1.52, 2.763, -10.283], [-6.292, -0.008, -10.284], [-3.105, 0.001, -10.062], [-1.494, -0.922, -9.721], [-3.114, 1.857, -9.718], [-4.71, -0.936, -9.723], [-6.211, -3.547, -9.674], [-4.626, 4.463, -9.677], [-6.246, 1.773, -9.677], [-1.552, 4.484, -9.472], [-1.526, -0.914, -7.792], [-3.104, 1.826, -7.79], [-4.687, -0.911, -7.793], [-6.214, -3.586, -7.772], [-4.657, 4.486, -7.773], [-6.211, 1.791, -7.773], [-1.553, 4.483, -7.656], [-3.106, 0.0, -7.257], [-4.662, -2.689, -7.177], [-1.552, 8.066, -7.177], [-4.657, 2.694, -7.178], [-3.124, 5.394, -7.14], [-1.556, 2.668, -7.138], [-6.191, 0.009, -7.14], [-4.66, -2.691, -5.277], [-6.205, 0.004, -5.256], [-3.106, -0.0, -5.317], [-4.66, 2.691, -5.278], [0.002, 0.0, -5.277], [-1.553, 2.682, -5.255], [-3.113, 5.383, -5.256], [-6.209, -3.589, -4.674], [-1.553, 4.483, -4.676], [-4.648, -0.895, -4.684], [-6.211, 1.797, -4.674], [-1.559, -0.888, -4.684], [-3.11, 1.784, -4.684], [-4.663, 4.482, -4.674], [-6.212, -3.586, -2.781], [-1.553, 4.483, -2.781], [-4.659, -0.897, -2.781], [-6.212, 1.793, -2.781], [-1.553, -0.897, -2.781], [-3.106, 1.793, -2.781], [-4.659, 4.483, -2.781], [-4.659, -2.69, -2.193], [-6.212, 0.0, -2.193], [-3.106, 0.0, -2.193], [-4.659, 2.69, -2.193], [0.0, 0.0, -2.193], [-1.553, 2.69, -2.193], [-3.106, 5.38, -2.193], [-4.659, -2.69, -0.294], [-6.212, 0.0, -0.294], [-3.106, 0.0, -0.294], [-4.659, 2.69, -0.294], [0.0, 0.0, -0.294], [-1.553, 2.69, -0.294], [-3.106, 5.38, -0.294], [-6.212, -3.586, 0.294], [-1.553, 4.483, 0.294], [-4.659, -0.897, 0.294], [-6.212, 1.793, 0.294], [-1.553, -0.897, 0.294], [-3.106, 1.793, 0.294], [-4.659, 4.483, 0.294], [-6.212, -3.586, 2.193], [-1.553, 4.483, 2.193], [-4.659, -0.897, 2.193], [-6.212, 1.793, 2.193], [-1.553, -0.897, 2.193], [-3.106, 1.793, 2.193], [-4.659, 4.483, 2.193], [-4.659, -2.69, 2.781], [-6.212, 0.0, 2.781], [-3.106, 0.0, 2.781], [-4.659, 2.69, 2.781], [0.0, 0.0, 2.781], [-1.553, 2.69, 2.781], [-3.106, 5.38, 2.781], [-4.659, -2.694, 4.682], [-6.21, 0.003, 4.683], [-3.098, -0.009, 4.676], [-4.66, 2.69, 4.672], [-0.013, -0.004, 4.676], [-1.558, 2.69, 4.682], [-3.105, 5.391, 4.676], [-6.216, -3.596, 5.268], [-1.562, 4.49, 5.268], [-4.65, -0.894, 5.268], [-6.221, 1.807, 5.266], [-1.554, -0.897, 5.313], [-3.115, 1.779, 5.266], [-4.645, 4.483, 5.266], [-6.217, -3.601, 7.162], [-1.566, 4.493, 7.162], [-4.648, -0.893, 7.164], [-3.124, 1.766, 7.155], [-4.631, 4.483, 7.155], [-6.23, 1.82, 7.154], [-1.556, -0.896, 7.251], [-6.211, 0.023, 7.7], [-1.576, 2.681, 7.7], [-4.644, -2.705, 7.702], [-4.661, 2.69, 7.75], [-3.108, 5.368, 7.836], [-7.758, 2.696, 7.837], [-3.12, 0.004, 7.838], [-1.596, 2.682, 9.564], [-6.2, 0.041, 9.564], [-4.636, -2.725, 9.568], [-4.66, 2.689, 9.617], [-3.092, 5.348, 9.796], [-6.197, -5.35, 9.798], [-3.149, 0.001, 9.803], [-1.434, 4.45, 10.186], [-4.757, -0.985, 10.191], [-6.247, -3.467, 10.191], [-6.136, 1.772, 10.364], [-3.127, 1.872, 10.359], [-4.717, 4.426, 10.365], [-1.558, -0.899, 10.461], [-3.966, 0.015, 12.583], [-5.708, -4.612, 12.594], [-2.655, 4.577, 12.599], [-4.643, 2.672, 12.738], [-6.192, -1.783, 12.711], [-1.497, -0.903, 13.033], [-2.034, 1.867, 13.44], [-3.67, -2.738, 13.447], [-6.627, 0.841, 13.433], [-3.623, 3.582, 14.969], [-4.364, 1.368, 14.965], [-5.922, 3.105, 14.978], [-5.155, -0.92, 14.969], [-1.248, 4.03, 14.964], [-5.936, -3.137, 14.963], [-0.491, -0.01, 15.036], [-2.832, 5.803, 15.044], [-2.838, -0.446, 15.039], [-2.052, 1.808, 16.539], [-3.626, -2.707, 16.553], [-6.699, 0.88, 16.535], [-5.692, -4.503, 17.045], [-2.569, 4.484, 17.05], [-4.11, -0.005, 17.045], [-4.642, 2.683, 17.556], [-6.194, -1.8, 17.547], [-1.539, -0.909, 17.585], [-4.641, -3.594, 19.115], [-1.532, 5.369, 19.113], [-3.086, 0.89, 19.101], [-0.759, 1.335, 19.105], [-3.875, 4.926, 19.126], [-5.403, 0.436, 19.103], [-6.965, 2.232, 19.109], [-2.312, 3.142, 19.099], [-3.868, -1.368, 19.121], [-4.636, 2.683, 20.656], [-6.197, -1.806, 20.652], [-1.538, -0.903, 20.665], [-2.05, 1.782, 21.156], [-3.604, -2.699, 21.227], [-6.712, 0.888, 21.157], [-5.663, -4.484, 21.662], [-2.57, 4.463, 21.676], [-4.108, -0.012, 21.664]]}}], "run_times": ["structure search with the learned potential PET-MAD, 2 runs (189 to 246 atoms): 1,223 to 1,482 s each on 16 vCPUs (AMD EPYC).", "r²SCAN relaxation in our DFT code (189 atoms): 198 s on 16 vCPUs (AMD EPYC).", "r²SCAN single point in our DFT code (189 atoms): 1,651 s on 16 vCPUs (Intel Xeon)."]}